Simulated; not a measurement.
{"material": "amorphous SiO₂/largely crystalline HfO₂ with an oxide layer of 75% Tb and 25% Sc", "family": "dipole layers between amorphous silica and largely crystalline hafnia", "design": {"dopant": "Sc", "codopant": "Tb", "share": 75}, "added_cations_1e14_per_cm2": {"Sc": 1.81, "Tb": 5.44}, "method": "Learned potentials made this structure. NEP89 quenched the two films, and PET-MAD relaxed them, and then, with every mass set to 25 u, melted the middle of the stack at 5000 K, held it at 3200 K for 4.5 ps, cooled it to 1400 K in 9 ps and then to 100 K, and relaxed it. r²SCAN in our DFT code at 500 eV (PAW, Γ point, dipole correction) then relaxed it for up to 12 steps, towards 0.12 eV/Å. Atoms tagged 0 stayed where the potentials put them, and those tagged 2 moved as one body. The undoped stacks' and crystalline oxides' values were calculated beforehand in our DFT code, with the same PAW files. A threshold shift is the vacuum step of a blank, which is the same stack with a layer of HfO₂, less this stack's. The learned potential is poor for open 4f shells, so it melted Y in place of Tb, and only the DFT relaxation tells the two apart. There Tb is trivalent, with its 4f electrons held in the core, so their levels are left out of the gap.", "check_against_measurements": "This method missed its check: for six elements, differences between mean shifts were 0.32 V off, where 0.25 was allowed and predicting no change gives 0.44. That supports a large change's direction, and not its size. The other quantities are unchecked. Measured with Sc alone, in other stacks: −0.05 V for a whole film of its oxide, with fixed charge taken out (Adachi et al., ECS Transactions 11(4), 157, 2007). No measured shift was compared for Tb.", "limits": "There is no silicon channel, gate metal or fixed charge, and the layer was put at the interface by hand. The potentials have no explicit long-range electrostatics. PET-MAD's energies favour large dipoles more than r²SCAN's do, so it probably exaggerates differences between layers. The slab's free faces can set its gap. The melt's height is fixed by an assumed volume for each oxide, which the added thickness mostly repeats.", "note": "This is one small glass. Its step scatters from glass to glass by 0.6 to 1.2 V, depending on the layer, so only the mean of many is a prediction. A state's shares are as our DFT code divides it among the atoms, and another division would give other shares.", "caution": "Some of these results are doubtful; see the notes after them.", "zero_of_the_shifts": "The blank only adds HfO₂ to HfO₂, which should shift nothing, yet its vacuum step lies 0.26 ± 0.05 V from that of the stack with no layer, for an unknown cause. So the zero of these shifts is unsure by about that much, and those from the blank were mostly more negative than the measured ones. This layer's mean shift is negative from the blank and positive from the stack with no layer, so the calculation doesn't show which way it moves a threshold.", "threshold_shift_of_all_cells_V": {"mean": -0.254, "standard_error": 0.078, "cells": 127, "mean_from_the_stack_with_no_layer": 0.014}, "r2SCAN": {"vacuum_step_hafnia_less_silica_eV": -1.765, "slab_gap_eV": 2.914, "highest_filled_state_shares": {"O": 0.95, "Si": 0.04, "Hf": 0.0, "Sc": 0.0, "Tb": 0.01}, "lowest_empty_state_shares": {"O": 0.43, "Si": 0.0, "Hf": 0.55, "Sc": 0.01, "Tb": 0.01}, "threshold_shift_V": 0.969, "largest_force_left_eV_per_angstrom": 0.114, "dopants": {"Sc": {"effective_coordination_number": 5.21, "oxygen_bond_angstrom": 2.103, "share_of_its_oxygens_on_Si": 0.2, "share_of_its_oxygens_on_Hf": 0.6}, "Tb": {"effective_coordination_number": 4.85, "oxygen_bond_angstrom": 2.243, "share_of_its_oxygens_on_Si": 0.46, "share_of_its_oxygens_on_Hf": 0.54}}, "Si_O_Si_bridges": 42, "oxygens_on_one_Si": 12, "O_O_bonds": 0}, "structure_from_the_learned_potentials": {"cell_angstrom": [10.5, 10.5, 29.0], "elements": "O Si O O Si O O O Si O O O Si Si O O Si O O Si Si Si O O O O O O O Si Si O O Si O Si Si O Si O O O O O O O Si O O Si O Si O Si O Si O O O Si O O O Si O O Si Si O O O O O O Hf O O Hf O Hf O Hf O O Hf O O O O O O Hf O O Hf Hf O O Hf O Hf O O O O O O Hf Hf Hf O Hf O Hf Hf O Hf O O O O Hf O O O Hf Hf O O Hf O O O Hf O O Hf O O O Hf O O O Sc Tb O O Tb O O O O O Tb Sc O O Tb Tb O O Tb O", "tags": "11101001111001111000000001101101110011010000100011111010011010010000101122212222121121212211212111112211211111222112112211221221122212111222122111111111111111111111", "positions_angstrom": [[0.378, 7.354, 12.439], [0.8, 0.747, 11.718], [5.915, 6.087, 9.137], [5.727, 4.44, 7.325], [3.13, 8.204, 14.237], [9.86, 3.636, 5.926], [4.069, 10.345, 7.664], [7.344, 7.735, 10.203], [2.017, 4.481, 11.505], [6.918, 3.871, 9.723], [6.157, 7.442, 12.334], [3.89, 1.062, 5.322], [5.192, 7.603, 6.11], [6.025, 0.905, 10.865], [1.705, 7.567, 10.166], [3.251, 5.783, 9.093], [1.694, 6.209, 9.279], [2.062, 2.992, 5.674], [9.553, 6.292, 6.084], [6.739, 4.906, 8.483], [4.602, 10.347, 6.119], [10.162, 10.208, 6.552], [0.714, 2.523, 7.862], [4.682, 3.587, 5.238], [3.867, 2.398, 7.58], [10.135, 0.984, 12.74], [3.211, 3.466, 11.107], [0.279, 1.008, 5.754], [8.976, 2.401, 9.25], [8.468, 8.632, 9.399], [3.622, 2.554, 5.961], [1.124, 9.717, 11.399], [4.848, 1.533, 11.796], [5.959, 8.226, 10.96], [6.201, 0.14, 6.287], [4.479, 6.776, 8.953], [1.54, 8.224, 11.655], [0.576, 1.467, 10.281], [4.22, 1.172, 8.606], [3.183, 1.149, 9.826], [7.399, 4.626, 5.35], [4.439, 8.884, 5.412], [8.222, 4.952, 7.797], [5.248, 6.187, 5.315], [5.684, 1.209, 9.293], [1.017, 6.368, 7.791], [5.783, 4.693, 5.733], [9.318, 7.638, 8.419], [6.883, 4.857, 13.316], [8.36, 4.274, 13.212], [2.222, 1.346, 12.286], [3.351, 1.858, 11.286], [1.162, 4.987, 10.192], [8.778, 4.847, 6.25], [6.117, 9.831, 11.183], [7.301, 9.563, 6.789], [8.658, 9.953, 6.01], [1.231, 4.569, 15.354], [2.863, 8.382, 12.641], [10.303, 7.266, 7.175], [7.386, 1.684, 11.216], [10.142, 0.188, 8.106], [4.367, 7.405, 7.48], [8.055, 2.973, 10.461], [7.586, 9.566, 8.392], [0.325, 8.695, 6.521], [10.347, 1.604, 8.873], [0.586, 2.57, 6.246], [10.446, 0.05, 20.071], [6.732, 8.081, 6.387], [9.213, 9.196, 10.676], [4.601, 7.922, 10.112], [8.713, 9.33, 21.748], [5.214, 6.607, 21.947], [1.714, 8.081, 23.333], [5.13, 7.525, 17.914], [3.455, 1.685, 23.757], [10.46, 0.245, 22.227], [5.207, 4.078, 21.75], [10.46, 5.494, 22.234], [0.932, 4.05, 12.597], [5.216, 8.08, 23.337], [2.306, 8.155, 18.229], [1.814, 5.477, 18.038], [6.961, 0.243, 22.234], [3.308, 0.054, 20.068], [6.959, 1.683, 23.762], [6.887, 4.809, 19.819], [10.464, 9.376, 23.7], [1.711, 6.606, 21.945], [9.415, 5.457, 13.814], [8.776, 3.874, 19.62], [1.71, 1.357, 21.941], [5.095, 10.388, 17.722], [8.708, 2.83, 23.338], [1.67, 9.488, 19.637], [5.598, 2.171, 18.757], [8.99, 4.96, 17.82], [6.993, 0.694, 18.1], [3.229, 2.821, 19.552], [1.708, 2.829, 23.334], [6.967, 9.376, 23.71], [10.436, 9.916, 15.536], [8.365, 7.373, 18.827], [3.463, 6.937, 23.757], [1.64, 0.237, 17.967], [3.517, 5.443, 20.148], [5.012, 3.851, 19.616], [10.363, 1.384, 18.166], [2.932, 4.083, 16.401], [10.46, 1.682, 23.758], [3.461, 5.494, 22.232], [8.712, 6.607, 21.946], [3.698, 1.153, 18.28], [1.528, 3.907, 19.527], [8.71, 1.36, 21.945], [0.968, 5.739, 13.697], [9.723, 1.813, 16.345], [3.466, 9.379, 23.708], [10.465, 6.934, 23.761], [8.311, 2.255, 18.57], [8.836, 9.129, 19.694], [5.219, 9.328, 21.752], [5.211, 1.356, 21.948], [10.413, 5.233, 20.061], [8.714, 8.081, 23.335], [6.96, 5.492, 22.235], [1.88, 7.319, 14.836], [4.04, 4.736, 15.026], [3.46, 0.243, 22.231], [6.951, 4.125, 23.711], [1.717, 9.328, 21.747], [10.455, 2.678, 19.879], [5.208, 2.831, 23.336], [7.18, 10.338, 19.92], [8.981, 10.152, 17.981], [3.521, 6.595, 18.515], [8.702, 4.08, 21.753], [6.965, 6.933, 23.762], [1.708, 4.078, 21.751], [10.317, 6.601, 18.395], [10.453, 4.125, 23.708], [3.456, 4.128, 23.708], [3.478, 2.243, 16.655], [1.37, 8.945, 16.256], [9.81, 3.867, 15.962], [8.601, 3.068, 14.282], [8.717, 3.86, 11.654], [6.857, 6.208, 17.713], [3.173, 9.449, 15.301], [2.751, 5.688, 12.378], [10.315, 7.544, 16.702], [1.06, 3.075, 17.713], [4.57, 7.527, 14.517], [9.012, 0.809, 14.443], [8.737, 8.807, 16.01], [7.207, 10.396, 16.191], [4.579, 4.867, 17.855], [8.616, 7.908, 12.373], [4.954, 5.728, 13.306], [8.404, 9.133, 14.034], [0.155, 8.016, 19.759], [5.456, 8.917, 16.08], [7.19, 7.495, 16.126]]}, "structure_after_r2SCAN": {"cell_angstrom": [10.5, 10.5, 29.0], "elements": "O Si O O Si O O O Si O O O Si Si O O Si O O Si Si Si O O O O O O O Si Si O O Si O Si Si O Si O O O O O O O Si O O Si O Si O Si O Si O O O Si O O O Si O O Si Si O O O O O O Hf O O Hf O Hf O Hf O O Hf O O O O O O Hf O O Hf Hf O O Hf O Hf O O O O O O Hf Hf Hf O Hf O Hf Hf O Hf O O O O Hf O O O Hf Hf O O Hf O O O Hf O O Hf O O O Hf O O O Sc Tb O O Tb O O O O O Tb Sc O O Tb Tb O O Tb O", "tags": "11101001111001111000000001101101110011010000100011111010011010010000101122212222121121212211212111112211211111222112112211221221122212111222122111111111111111111111", "positions_angstrom": [[0.215, 7.351, 12.323], [0.8, 0.709, 11.69], [5.916, 6.088, 9.149], [5.727, 4.44, 7.325], [2.762, 8.039, 14.213], [9.86, 3.636, 5.926], [4.069, 10.345, 7.664], [7.275, 7.756, 10.215], [1.888, 4.395, 11.441], [6.861, 3.814, 9.674], [5.997, 7.436, 12.323], [3.89, 1.062, 5.322], [5.192, 7.603, 6.11], [6.007, 0.907, 10.859], [1.64, 7.498, 10.122], [3.265, 5.762, 9.112], [1.692, 6.148, 9.247], [2.062, 2.992, 5.674], [9.553, 6.292, 6.084], [6.739, 4.906, 8.483], [4.602, 10.347, 6.119], [10.162, 10.208, 6.552], [0.714, 2.523, 7.862], [4.682, 3.587, 5.238], [3.867, 2.398, 7.58], [10.173, 0.848, 12.77], [3.165, 3.445, 11.158], [0.279, 1.008, 5.754], [8.936, 2.355, 9.176], [8.445, 8.618, 9.401], [3.622, 2.554, 5.961], [1.124, 9.72, 11.2], [4.856, 1.561, 11.806], [5.878, 8.242, 10.957], [6.201, 0.14, 6.287], [4.479, 6.776, 8.953], [1.388, 8.207, 11.556], [0.542, 1.534, 10.311], [4.22, 1.172, 8.606], [3.187, 1.152, 9.833], [7.399, 4.626, 5.35], [4.439, 8.884, 5.412], [8.222, 4.952, 7.797], [5.248, 6.187, 5.315], [5.683, 1.203, 9.29], [1.017, 6.368, 7.791], [5.783, 4.693, 5.733], [9.318, 7.638, 8.419], [6.705, 4.766, 13.017], [8.21, 4.269, 13.028], [2.228, 1.273, 12.289], [3.345, 1.838, 11.301], [1.122, 4.888, 10.081], [8.778, 4.847, 6.25], [6.051, 9.838, 11.195], [7.301, 9.563, 6.789], [8.658, 9.953, 6.01], [1.078, 4.477, 15.2], [2.638, 8.316, 12.626], [10.303, 7.266, 7.175], [7.394, 1.651, 11.199], [10.142, 0.188, 8.106], [4.367, 7.405, 7.48], [8.023, 2.931, 10.378], [7.586, 9.566, 8.392], [0.325, 8.695, 6.521], [10.347, 1.604, 8.873], [0.586, 2.57, 6.246], [9.827, -0.121, 19.96], [6.732, 8.081, 6.387], [9.161, 9.161, 10.702], [4.544, 7.945, 10.083], [8.077, 9.12, 21.624], [4.578, 6.397, 21.823], [1.078, 7.871, 23.209], [4.52, 7.238, 17.706], [2.82, 1.476, 23.633], [9.824, 0.035, 22.103], [4.571, 3.868, 21.627], [9.824, 5.284, 22.11], [0.768, 3.946, 12.489], [4.58, 7.871, 23.214], [1.779, 8.025, 18.137], [1.037, 5.404, 18.033], [6.326, 0.033, 22.11], [2.688, -0.123, 19.972], [6.324, 1.473, 23.638], [6.255, 4.621, 19.666], [9.828, 9.166, 23.576], [1.076, 6.397, 21.821], [9.174, 5.54, 13.584], [8.16, 3.706, 19.499], [1.074, 1.147, 21.817], [4.514, 10.172, 17.731], [8.072, 2.62, 23.214], [1.058, 9.315, 19.531], [4.982, 2.03, 18.61], [8.445, 4.784, 17.683], [6.385, 0.547, 18.018], [2.617, 2.638, 19.448], [1.072, 2.619, 23.21], [6.331, 9.167, 23.586], [9.991, 9.909, 15.555], [7.727, 7.198, 18.741], [2.827, 6.727, 23.633], [1.055, 0.067, 17.873], [2.936, 5.288, 19.981], [4.381, 3.68, 19.484], [9.759, 1.208, 18.031], [2.818, 3.75, 15.986], [9.824, 1.472, 23.634], [2.826, 5.284, 22.108], [8.077, 6.398, 21.822], [3.103, 0.962, 18.189], [0.917, 3.749, 19.361], [8.074, 1.15, 21.821], [0.716, 5.662, 13.544], [9.084, 1.758, 16.267], [2.83, 9.169, 23.585], [9.829, 6.725, 23.637], [7.695, 2.073, 18.498], [8.218, 8.958, 19.585], [4.583, 9.118, 21.628], [4.576, 1.146, 21.824], [9.761, 5.053, 19.969], [8.079, 7.871, 23.211], [6.325, 5.282, 22.111], [1.464, 7.211, 14.778], [4.061, 4.266, 14.692], [2.825, 0.033, 22.107], [6.315, 3.915, 23.588], [1.082, 9.118, 21.624], [9.854, 2.517, 19.707], [4.572, 2.621, 23.213], [6.574, 10.168, 19.83], [8.391, 9.986, 17.882], [2.868, 6.373, 18.314], [8.066, 3.87, 21.63], [6.329, 6.723, 23.639], [1.072, 3.868, 21.627], [9.704, 6.457, 18.3], [9.817, 3.915, 23.584], [2.821, 3.918, 23.585], [3.0, 1.891, 16.445], [0.903, 8.854, 16.2], [9.608, 3.781, 15.939], [8.496, 3.103, 14.117], [8.699, 3.86, 11.515], [6.33, 6.02, 17.528], [2.775, 9.282, 15.268], [2.522, 5.654, 12.312], [9.802, 7.494, 16.648], [0.534, 2.873, 17.57], [4.144, 7.256, 14.506], [8.74, 0.776, 14.248], [8.234, 8.798, 15.94], [6.632, 10.27, 16.135], [3.862, 4.604, 17.626], [8.454, 7.813, 12.359], [4.755, 5.638, 13.102], [8.081, 9.129, 13.949], [-0.458, 7.858, 19.659], [4.952, 8.78, 16.035], [6.75, 7.401, 16.027]]}, "notes_on_the_results": {"known_limit": "Where our DFT code holds a lanthanide's 4f shell in the core, it uses pslibrary's PAW files with an added f projector. That projector was set by agreement with VASP, so a repeat in VASP isn't wholly independent. "}, "run_times": ["melt and quench of 2 cells with the learned potential PET-MAD, 64 runs (164 atoms): 1,965 to 4,419 s each on 4 vCPUs (AMD EPYC, Intel Xeon).", "r²SCAN relaxation in our DFT code, 128 runs (164 atoms): 109 to 863 s each on 16 vCPUs (AMD EPYC, Intel Xeon).", "HSE06 single point in our DFT code, 4 runs (164 atoms): 542 to 845 s each on 16 vCPUs (AMD EPYC, Intel Xeon)."]}